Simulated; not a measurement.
{"formula": "KCa12Si4O18(SO4)2F", "space_group": "R-3m", "property": "electronic permittivity and Born charges", "method": {"name": "HSE06 perturbation theory, with the ions held, on the structure from r²SCAN", "program": "dft", "known_error": "In our tests of HSE06 on 19 crystals without moments, the electronic permittivity was typically 2% from the measured one, and at worst 35% too low."}, "notes": ["The indices and the reflectance, at normal incidence, hold well below the gap and above the vibrations, and the polarisability is by Clausius and Mossotti's relation. A single permittivity is a mean over directions, and the single index and the reflectance follow from the mean electronic permittivity. The principal indices are listed lowest first, and the birefringence is their spread.", "Tensors have x along a and y in the plane of a and b, and a Born tensor is that of the atom at its site's listed position, with a row for each direction of the field. An element's sites are numbered in the structure's order.", "The structure's stability wasn't tested in HSE06.", "The remaining notes are on the crystal's structure and ground state.", "The gap in r²SCAN is typically 20 to 30% too narrow, by our tests."], "structure": {"cell": {"a": 7.178, "c": 40.998}, "sites": [["K", "3a", 0, 0, 0], ["Ca", "18h", 0.1544, 0.8456, 0.5337], ["Ca", "18h", 0.1575, 0.8425, 0.3982], ["Si", "6c", 0, 0, 0.0828], ["Si", "6c", 0, 0, 0.2041], ["S", "6c", 0, 0, 0.3233], ["O", "6c", 0, 0, 0.1232], ["O", "6c", 0, 0, 0.2446], ["O", "6c", 0, 0, 0.3597], ["O", "6c", 0, 0, 0.4318], ["O", "18h", 0.1119, 0.8881, 0.6891], ["O", "18h", 0.1256, 0.8744, 0.1921], ["O", "18h", 0.1263, 0.8737, 0.0727], ["F", "3b", 0, 0, 0.5]], "relaxed_in": "r²SCAN", "starting_structure": "a measured one from the Crystallography Open Database"}, "values": {"electronic_permittivity": 2.73, "refractive_index": 1.65, "principal_refractive_indices": [1.641, 1.656, 1.656], "birefringence": 0.015, "reflectance_below_the_gap": 0.06, "electronic_polarisability_Å3_per_formula_unit": 53.2, "electronic_permittivity_tensor": [[2.74, 0, 0], [0, 2.74, 0], [0, 0, 2.69]], "born_charges_e": [{"site": "K", "mean": 1.33}, {"site": "Ca1", "mean": 2.28, "tensor": [[2.39, -0.11, -0.02], [-0.11, 2.26, 0.01], [-0.01, 0, 2.19]]}, {"site": "Ca2", "mean": 2.38, "tensor": [[2.5, -0.14, -0.19], [-0.14, 2.35, 0.11], [-0.07, 0.04, 2.28]]}, {"site": "Si1", "mean": 2.87, "tensor": [[3.11, 0, 0], [0, 3.11, 0], [0, 0, 2.39]]}, {"site": "Si2", "mean": 2.99, "tensor": [[3.12, 0, 0], [0, 3.12, 0], [0, 0, 2.72]]}, {"site": "S", "mean": 3.46, "tensor": [[3.05, 0, 0], [0, 3.05, 0], [0, 0, 4.28]]}, {"site": "O1", "mean": -1.87, "tensor": [[-1.83, 0, 0], [0, -1.83, 0], [0, 0, -1.95]]}, {"site": "O2", "mean": -1.87, "tensor": [[-1.68, 0, 0], [0, -1.68, 0], [0, 0, -2.26]]}, {"site": "O3", "mean": -1.69, "tensor": [[-1.05, 0, 0], [0, -1.05, 0], [0, 0, -2.98]]}, {"site": "O4", "mean": -2.17, "tensor": [[-2.24, 0, 0], [0, -2.24, 0], [0, 0, -2.03]]}, {"site": "O5", "mean": -1.44, "tensor": [[-1.61, 0.29, -0.32], [0.29, -1.28, 0.18], [-0.33, 0.19, -1.43]]}, {"site": "O6", "mean": -1.91, "tensor": [[-2.28, 0.41, 0.19], [0.41, -1.81, -0.11], [0.21, -0.12, -1.63]]}, {"site": "O7", "mean": -1.88, "tensor": [[-2.32, 0.4, 0.15], [0.4, -1.86, -0.09], [0.22, -0.13, -1.45]]}, {"site": "F", "mean": -1.33, "tensor": [[-1.31, 0, 0], [0, -1.31, 0], [0, 0, -1.38]]}]}, "ground_state": {"method": "r²SCAN", "program": "dft", "energy_above_hull_meV_per_atom": 0, "magnetic_order": "none"}, "run_times": {"this_property": ["HSE06 single point (46 atoms, 4 k-points): 19 s on 16 vCPUs (Intel Xeon).", "HSE06 DFPT permittivity and Born charges with their ground state (46 atoms, 4 k-points, further k-points of its own for the field's response): 1.7 min on 16 vCPUs (Intel Xeon).", "Together these used 33 vCPU-minutes."]}}